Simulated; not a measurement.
{"formula": "YNiSi3", "space_group": "I4mm", "property": "electric field gradients and quadrupole couplings", "method": {"name": "r²SCAN", "program": "our DFT code", "known_error": "In our tests on 74 crystals, 83 quadrupole couplings of various elements lay typically 10% from the measured ones, and within 25% four times in five, though small ones can be far off."}, "notes": ["The gradients are for atoms at rest. Vzz is the tensor's principal value of largest size. A coupling is the size of eQVzz/h, for the isotope's tabulated quadrupole moment Q (Stone, IAEA, INDC(NDS)-0833, 2021). A site's number counts its element's sites in the structure's order.", "The gradient at Ni is less sure than the known error says. In our repeats of gradients over 0.3 × 10²¹ V/m² that passed our other checks, our DFT code's and VASP's sizes differed by over a quarter at 17 of 48 sites of Ni and 12 of 44 of Ir, against 4% of all others."], "caution": "Some of these results are doubtful; see the notes after them.", "values": {"sites": {"Y": {"Vzz_1e21_V_per_m2": 0.76, "asymmetry": 0.0}, "Ni": {"Vzz_1e21_V_per_m2": -0.77, "asymmetry": 0.0, "Vzz_axis": "along c (towards a neighbouring Si)", "isotope": "61Ni", "quadrupole_coupling_size_MHz": 3.02, "highest_NQR_line_MHz": 1.51}, "Si1": {"Vzz_1e21_V_per_m2": -2.19, "asymmetry": 0.0}, "Si2": {"Vzz_1e21_V_per_m2": 4.16, "asymmetry": 0.17}}}, "structure": {"cell": {"a": 4.105, "c": 9.313}, "sites": [["Y", "2a", 0, 0, 0], ["Ni", "2a", 0, 0, 0.3499], ["Si", "2a", 0, 0, 0.5904], ["Si", "4b", 0, 0.5, 0.2429]], "relaxed_in": "r²SCAN", "starting_structure": "a calculated one from the Open Quantum Materials Database"}, "ground_state": {"method": "r²SCAN", "program": "our DFT code", "energy_above_hull_meV_per_atom": 98, "magnetic_order": "none"}, "notes_on_the_results": {"notes": ["By Löwdin's projections, Ni's d orbitals hold 8.89 electrons, and dxy + dx²−y² − (dxz + dyz)/2 − dz² is −0.02, with z along the axis of Vzz. These counts move charge from anions to cations, so they compare only between sites with like neighbours, and to about 0.03 electron. A positive imbalance makes Vzz more positive, but uneven p orbitals, which aren't counted, often outweigh it.", "At Y, Si1 and Si2, a coarser mesh of k-points may change the gradient by up to a quarter, or by 0.04 × 10²¹ V/m² where it is small.", "The remaining notes are on the crystal's structure and ground state.", "The crystal lies 98 meV per atom above another structure of this formula, one from the Materials Project in space group Cmmm."]}, "run_times": {"this_property": ["Our DFT code, r²SCAN single point with electric field gradients, 2 runs (5 atoms): 27 s (3,087 k-points) and 43 s (4,800 k-points) on 4 vCPUs (Intel Xeon).", "Our DFT code, r²SCAN single point (5 atoms, 1,152 k-points): 19 s on 4 vCPUs (Intel Xeon).", "Together these used 5.9 vCPU-minutes."]}}